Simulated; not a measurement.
{"material": "Cu/Ta", "family": "boundaries between two metals", "design": {"metal": "Cu", "partner": "Ta"}, "subject": "The boundary between the closest-packed planes of two metals", "method": "The DFT code: r²SCAN with PAW at 420 eV and Gaussian smearing of 0.2 eV, extrapolated to none, with Fe, Co and Ni ferromagnetic. A periodic stack has five closest-packed layers of each metal, in the smallest cell of any rotation that matches within 3%, or else 5%. The learned potential PET-OMat picks the best of 16 translations and sets the stack's period, and DFT then relaxes the atoms. Co is fcc. The clean faces are slabs of eight layers.", "check_against_measurements": {"summary": "Seven pairs were compared with values from hot multilayers and particles: Ag/Ni (0.76 J/m² for epitaxial layers, Josell 1993, or 0.44, Lewis 2000, while ours is turned by 30°), Ag/Co and Ag/Fe (An 2002 and 2003), Al/Pb (Shi 2002), Cu/Co (Watanabe 2008), Cu/Fe (0.52 to 3.3, Monzen 2002 and others) and Cu/Mo (only the geometric mean of an estimate of 0.5 to 2.0, Yeom 2024). The change between two pairs was 0.19 J/m² off, against 0.51 for predicting no change, but for the two pairs that were measured lowest, ours were 4.0 and 2.1 times the values for the same planes. No pair with Au or an hcp metal was checked, and nor was the work of separation.", "properties": {"energy of the boundary between the two metals": {"bar": "missed, with an error of 0.58 in the logarithm of the ratio between two pairs, against a bar of 0.45 and 1.07 for predicting no change, though it met an easier bar of 0.30 J/m² in their difference", "least_change_taken_as_resolved": "0.3 J/m²"}}}, "limits": "The boundary is abrupt, clean and at 0 K, and whether the two metals would mix or react there isn't tested. Its rotation is the one that gives a small cell, which needn't be the lowest in energy, and a real film may choose another. The result is the mean of the stack's two boundaries.", "values": [{"property": "energy of the boundary between the two metals", "value": 0.609, "unit": "J/m²"}, {"property": "work of separation", "value": 3.529, "unit": "J/m²"}], "report": "Cu is fcc, with neighbours 2.529 Å apart in its (111) plane, whose clean face costs 1.57 J/m².\nTa is bcc, with neighbours 2.862 Å apart in its (110) plane, whose clean face costs 2.57 J/m².\nThe joint's cell sets 17 Cu against 12 Ta in each of five layers. To fit, their closest-packed rows are turned 15° apart, and they share a mismatch of 2.5%. The learned potential PET-OMat found and first relaxed its structure, and r²SCAN in the DFT code relaxed its atoms further if its forces asked for that. The stack's period is the potential's, and DFT's stress corrects the energy for it.\nAt 0 K the boundary costs 0.61 J/m² over the equally strained crystals. Parting it into the two unstrained, clean faces takes 3.53 J/m².", "cells": [{"cell": "periodic stack of the two metals", "k_mesh": [6, 3, 2], "energy_eV": -1160306.5839759181, "stress_GPa": [[0.9332, 0.1009, -0.0599], [0.1009, 0.9296, 0.0698], [-0.0599, 0.0698, -0.0279]], "total_site_moment_bohr_magnetons": 0.0, "start_made_by": "relaxation in the learned potential PET-OMat", "start_angstrom": {"symbols": ["Cu", "Cu", "Cu", "Cu", "Cu", "Cu", "Cu", "Cu", "Cu", "Cu", "Cu", "Cu", "Cu", "Cu", "Cu", "Cu", "Cu", "Cu", "Cu", "Cu", "Cu", "Cu", "Cu", "Cu", "Cu", "Cu", "Cu", "Cu", "Cu", "Cu", "Cu", "Cu", "Cu", "Cu", "Cu", "Cu", "Cu", "Cu", "Cu", "Cu", "Cu", "Cu", "Cu", "Cu", "Cu", "Cu", "Cu", "Cu", "Cu", "Cu", "Cu", "Cu", "Cu", "Cu", "Cu", "Cu", "Cu", "Cu", "Cu", "Cu", "Cu", "Cu", "Cu", "Cu", "Cu", "Cu", "Cu", "Cu", "Cu", "Cu", "Cu", "Cu", "Cu", "Cu", "Cu", "Cu", "Cu", "Cu", "Cu", "Cu", "Cu", "Cu", "Cu", "Cu", "Cu", "Ta", "Ta", "Ta", "Ta", "Ta", "Ta", "Ta", "Ta", "Ta", "Ta", "Ta", "Ta", "Ta", "Ta", "Ta", "Ta", "Ta", "Ta", "Ta", "Ta", "Ta", "Ta", "Ta", "Ta", "Ta", "Ta", "Ta", "Ta", "Ta", "Ta", "Ta", "Ta", "Ta", "Ta", "Ta", "Ta", "Ta", "Ta", "Ta", "Ta", "Ta", "Ta", "Ta", "Ta", "Ta", "Ta", "Ta", "Ta", "Ta", "Ta", "Ta", "Ta", "Ta", "Ta", "Ta", "Ta", "Ta", "Ta", "Ta", "Ta"], "cell": [[6.65099, 0.0, 0.0], [0.238985, 14.048269, 0.0], [0.514506, -0.322689, 22.202646]], "positions": [[4.328467, 13.182826, -0.074445], [4.984581, 11.802406, 2.074667], [5.495238, 10.416115, 4.107719], [4.49917, 13.202305, 6.305188], [4.845948, 11.810423, 8.363962], [6.457767, 11.43475, -0.092152], [6.933203, 10.111876, 2.001424], [7.436489, 8.750788, 4.086154], [6.401028, 11.566133, 6.237928], [6.833387, 10.234729, 8.241936], [2.087077, 12.267083, 0.202871], [2.635467, 10.908294, 2.131506], [3.136968, 9.560753, 4.137865], [2.13804, 12.344534, 6.299284], [2.608565, 10.894125, 8.343465], [4.102989, 10.742741, 0.028482], [4.550676, 9.287573, 2.022261], [5.054885, 7.928032, 4.136037], [4.065775, 10.685074, 6.214795], [4.662207, 9.244368, 8.192705], [5.950861, 9.013917, -0.100067], [6.448701, 7.64377, 2.056389], [6.961314, 6.277857, 4.186685], [6.026461, 9.038615, 6.141451], [6.641459, 7.712898, 8.298373], [1.779859, 9.813263, -0.203645], [2.1935, 8.450841, 1.968896], [2.692432, 7.099931, 4.137231], [1.699417, 9.863632, 6.212105], [2.257225, 8.549929, 8.339458], [3.611684, 8.165919, -0.209416], [4.112501, 6.834337, 2.056854], [4.609822, 5.46713, 4.136395], [3.635356, 8.194059, 6.216483], [4.134946, 6.863636, 8.476876], [5.488608, 6.483946, -0.072849], [6.047052, 5.167189, 2.059712], [6.551552, 3.799992, 4.089057], [5.554446, 6.576571, 6.30399], [5.962325, 5.212855, 8.478155], [1.108967, 7.310573, -0.025432], [1.71983, 5.988723, 2.133084], [2.251017, 4.61188, 4.167287], [1.299579, 7.384897, 6.215558], [1.801313, 6.014811, 8.373531], [3.085978, 5.781446, 0.086377], [3.680747, 4.342005, 2.06192], [4.190925, 2.961731, 4.081774], [3.197566, 5.739679, 6.252854], [3.641954, 4.281438, 8.252076], [5.13762, 4.139282, -0.064048], [5.608396, 2.684174, 1.973234], [6.124374, 1.315061, 4.081683], [5.110488, 4.118925, 6.143517], [5.656334, 2.751453, 8.065029], [0.913102, 4.793364, 0.026122], [1.345702, 3.463003, 2.033261], [1.845905, 2.119755, 4.076079], [0.813355, 4.9173, 6.272291], [1.278437, 3.595727, 8.367131], [2.904084, 3.216484, -0.092425], [3.247764, 1.825079, 1.96431], [3.753403, 0.489483, 4.133052], [2.75954, 3.226352, 6.201306], [3.412247, 1.846187, 8.345548], [4.710044, 1.511651, -0.140395], [5.146229, 0.203972, 2.045647], [5.661246, -1.139305, 4.193651], [4.712548, 1.585049, 6.153229], [5.362729, 0.243615, 8.468872], [0.35061, 2.423184, -0.189457], [0.862255, 1.01442, 1.985785], [1.382056, -0.335458, 4.18669], [0.432737, 2.44138, 6.107287], [1.004163, 1.213089, 8.256387], [2.143828, 0.73564, -0.197927], [2.791847, -0.607157, 2.114999], [3.315784, -1.982459, 4.19198], [2.361064, 0.775792, 6.219995], [2.80391, -0.531145, 8.40709], [-0.145827, -0.234823, 0.007007], [0.421721, -1.461146, 2.160643], [0.955012, -2.818943, 4.182175], [-0.006576, -0.034608, 6.283373], [0.508469, -1.438858, 8.464598], [11.009212, 19.081001, 10.674081], [10.943156, 16.731296, 12.899015], [10.976185, 19.067931, 15.244778], [10.93233, 16.735462, 17.549682], [11.054085, 19.037178, 19.840338], [7.644246, 19.082099, 10.69392], [7.610536, 16.72844, 12.901525], [7.656456, 19.075964, 15.243149], [7.621361, 16.734692, 17.537461], [7.590185, 19.10717, 19.834631], [9.266766, 16.732648, 10.645982], [9.237773, 14.388505, 12.925467], [9.277995, 16.737101, 15.228425], [9.240067, 14.39039, 17.546611], [9.232922, 16.74645, 19.782622], [10.889406, 14.381764, 10.699363], [10.868252, 12.044932, 12.928408], [10.899618, 14.392093, 15.237489], [10.856797, 12.049903, 17.578328], [10.912094, 14.398254, 19.773195], [5.961267, 16.718994, 10.608967], [5.909037, 14.390391, 12.930024], [5.9503, 16.732702, 15.2259], [5.911147, 14.392174, 17.549131], [5.970627, 16.700844, 19.794285], [7.555818, 14.368068, 10.665351], [7.52739, 12.045625, 12.940542], [7.574439, 14.391856, 15.237447], [7.538185, 12.052178, 17.574946], [7.589143, 14.413117, 19.807745], [9.176524, 12.080871, 10.681486], [9.156128, 9.708079, 12.922593], [9.198451, 12.050979, 15.250021], [9.158285, 9.712103, 17.544531], [9.185578, 12.064527, 19.863019], [10.743968, 9.745644, 10.633678], [10.784246, 7.3668, 12.937214], [10.823309, 9.715485, 15.232261], [10.776574, 7.365586, 17.541216], [10.789754, 9.700636, 19.802516], [5.916947, 12.032725, 10.69282], [5.831053, 9.706194, 12.89553], [5.870227, 12.046493, 15.247949], [5.8317, 9.711365, 17.555676], [5.88547, 12.046988, 19.828075], [7.562059, 9.670115, 10.640663], [7.444804, 7.365332, 12.919913], [7.492348, 9.707683, 15.233576], [7.465096, 7.367386, 17.55709], [7.504488, 9.699027, 19.781565], [9.135215, 7.329176, 10.683575], [9.077502, 5.02095, 12.922349], [9.115224, 7.362765, 15.240817], [9.079279, 5.025738, 17.582795], [9.173499, 7.354618, 19.79558], [5.732049, 7.380139, 10.678724], [5.75205, 5.020393, 12.934504], [5.794359, 7.372589, 15.235817], [5.753556, 5.024239, 17.555698], [5.776532, 7.401142, 19.789736]]}, "relaxed_by_dft_angstrom": {"symbols": ["Cu", "Cu", "Cu", "Cu", "Cu", "Cu", "Cu", "Cu", "Cu", "Cu", "Cu", "Cu", "Cu", "Cu", "Cu", "Cu", "Cu", "Cu", "Cu", "Cu", "Cu", "Cu", "Cu", "Cu", "Cu", "Cu", "Cu", "Cu", "Cu", "Cu", "Cu", "Cu", "Cu", "Cu", "Cu", "Cu", "Cu", "Cu", "Cu", "Cu", "Cu", "Cu", "Cu", "Cu", "Cu", "Cu", "Cu", "Cu", "Cu", "Cu", "Cu", "Cu", "Cu", "Cu", "Cu", "Cu", "Cu", "Cu", "Cu", "Cu", "Cu", "Cu", "Cu", "Cu", "Cu", "Cu", "Cu", "Cu", "Cu", "Cu", "Cu", "Cu", "Cu", "Cu", "Cu", "Cu", "Cu", "Cu", "Cu", "Cu", "Cu", "Cu", "Cu", "Cu", "Cu", "Ta", "Ta", "Ta", "Ta", "Ta", "Ta", "Ta", "Ta", "Ta", "Ta", "Ta", "Ta", "Ta", "Ta", "Ta", "Ta", "Ta", "Ta", "Ta", "Ta", "Ta", "Ta", "Ta", "Ta", "Ta", "Ta", "Ta", "Ta", "Ta", "Ta", "Ta", "Ta", "Ta", "Ta", "Ta", "Ta", "Ta", "Ta", "Ta", "Ta", "Ta", "Ta", "Ta", "Ta", "Ta", "Ta", "Ta", "Ta", "Ta", "Ta", "Ta", "Ta", "Ta", "Ta", "Ta", "Ta", "Ta", "Ta", "Ta", "Ta"], "cell": [[6.65099, 0.0, 0.0], [0.238985, 14.048269, 0.0], [0.514506, -0.322689, 22.202646]], "positions": [[4.334318, 13.17295, -0.041458], [4.990101, 11.804287, 2.094074], [5.49195, 10.414413, 4.114309], [4.494067, 13.201157, 6.296695], [4.81524, 11.819626, 8.361858], [6.463301, 11.436786, -0.058762], [6.935011, 10.112072, 2.023227], [7.434993, 8.748434, 4.08906], [6.39093, 11.567316, 6.231105], [6.821373, 10.24536, 8.228654], [2.099983, 12.255018, 0.236663], [2.641526, 10.900374, 2.147832], [3.13403, 9.556863, 4.141406], [2.132985, 12.346152, 6.279881], [2.590392, 10.897171, 8.307149], [4.11484, 10.74072, 0.052357], [4.550295, 9.284572, 2.038957], [5.053154, 7.927332, 4.138486], [4.06032, 10.68212, 6.210529], [4.677302, 9.240051, 8.17472], [5.948306, 9.017288, -0.068063], [6.443561, 7.643712, 2.071431], [6.962521, 6.279737, 4.184773], [6.029848, 9.036529, 6.133871], [6.664587, 7.715322, 8.283938], [1.779306, 9.811976, -0.158472], [2.188753, 8.445002, 1.986255], [2.693971, 7.100057, 4.134761], [1.692463, 9.861178, 6.199208], [2.273543, 8.556695, 8.30596], [3.609126, 8.167332, -0.158963], [4.109861, 6.834199, 2.067425], [4.612709, 5.470623, 4.132919], [3.637387, 8.193547, 6.205595], [4.137798, 6.86322, 8.430641], [5.470538, 6.476439, -0.038267], [6.053693, 5.169047, 2.073454], [6.554363, 3.800851, 4.08821], [5.558196, 6.582503, 6.287135], [5.964836, 5.214965, 8.43208], [1.084547, 7.309131, -0.011207], [1.715885, 5.990674, 2.140897], [2.254363, 4.613346, 4.160555], [1.304056, 7.384248, 6.201061], [1.804386, 6.011429, 8.343234], [3.067877, 5.785782, 0.103488], [3.685696, 4.345019, 2.065361], [4.191136, 2.962134, 4.080439], [3.197583, 5.742025, 6.235907], [3.634191, 4.2841, 8.226272], [5.15422, 4.135527, -0.028648], [5.613632, 2.682425, 1.993059], [6.123984, 1.314394, 4.089169], [5.10558, 4.126362, 6.126938], [5.646819, 2.764884, 8.033763], [0.922431, 4.783443, 0.040607], [1.355839, 3.462037, 2.040818], [1.846924, 2.118645, 4.074844], [0.811745, 4.917197, 6.2516], [1.27816, 3.593826, 8.333928], [2.933106, 3.207111, -0.089725], [3.253379, 1.82567, 1.973597], [3.7543, 0.489301, 4.134108], [2.755942, 3.224307, 6.18086], [3.407651, 1.856937, 8.313326], [4.729335, 1.495523, -0.109154], [5.151003, 0.203456, 2.063184], [5.661318, -1.138703, 4.195676], [4.709262, 1.581445, 6.142142], [5.356673, 0.251202, 8.422542], [0.361509, 2.41677, -0.147618], [0.863551, 1.013537, 2.008336], [1.383743, -0.33493, 4.180924], [0.430554, 2.444142, 6.09376], [0.99248, 1.224813, 8.226776], [2.149689, 0.728111, -0.150994], [2.797028, -0.603282, 2.128068], [3.316392, -1.982929, 4.193152], [2.357665, 0.775824, 6.203787], [2.783933, -0.513494, 8.377572], [-0.133719, -0.245545, 0.037285], [0.426051, -1.46341, 2.175451], [0.952979, -2.820139, 4.183906], [-0.007108, -0.033507, 6.26176], [0.497584, -1.433032, 8.422795], [11.014865, 19.07628, 10.628765], [10.944075, 16.736083, 12.891662], [10.978342, 19.067156, 15.245226], [10.92554, 16.730795, 17.548952], [11.049571, 19.041879, 19.882438], [7.640831, 19.081658, 10.654028], [7.614855, 16.722486, 12.898106], [7.649846, 19.076635, 15.243919], [7.614674, 16.736601, 17.53808], [7.585364, 19.110486, 19.869534], [9.27005, 16.731648, 10.617284], [9.245882, 14.387785, 12.920942], [9.275861, 16.735674, 15.224478], [9.232939, 14.389997, 17.547617], [9.218491, 16.741375, 19.815553], [10.898921, 14.377768, 10.657305], [10.874017, 12.050744, 12.926334], [10.899742, 14.390226, 15.237119], [10.854761, 12.045299, 17.583891], [10.901497, 14.403012, 19.81695], [5.97342, 16.712767, 10.551399], [5.915981, 14.391818, 12.926728], [5.950958, 16.730033, 15.22184], [5.901994, 14.393129, 17.552665], [5.956418, 16.709263, 19.835459], [7.576332, 14.365919, 10.619203], [7.534056, 12.044806, 12.937274], [7.574182, 14.390527, 15.237095], [7.533072, 12.05871, 17.576434], [7.57125, 14.41555, 19.853848], [9.192947, 12.070544, 10.640699], [9.158347, 9.707163, 12.916649], [9.197206, 12.05077, 15.253426], [9.157056, 9.714088, 17.54103], [9.17283, 12.072209, 19.923002], [10.752017, 9.740064, 10.594918], [10.783216, 7.367347, 12.93264], [10.820716, 9.713493, 15.230714], [10.77686, 7.365606, 17.541879], [10.780926, 9.7055, 19.847981], [5.929788, 12.040419, 10.66003], [5.83435, 9.704661, 12.889831], [5.872467, 12.044928, 15.25105], [5.832282, 9.710199, 17.5612], [5.880828, 12.049442, 19.858112], [7.564222, 9.671796, 10.605165], [7.448208, 7.358146, 12.912205], [7.498274, 9.704189, 15.231934], [7.460719, 7.374793, 17.56285], [7.507378, 9.698964, 19.82191], [9.137458, 7.331814, 10.6405], [9.076054, 5.022399, 12.915248], [9.118412, 7.359473, 15.237593], [9.075302, 5.028908, 17.585597], [9.178208, 7.359119, 19.836571], [5.729561, 7.373383, 10.638458], [5.752162, 5.019104, 12.934634], [5.790795, 7.37312, 15.237594], [5.750647, 5.025392, 17.558628], [5.771137, 7.400962, 19.833915]]}}], "run_times": ["r²SCAN equation of state in the DFT code, 2 runs (1 atoms): 13 to 16 s each on 16 vCPUs (Intel Xeon).", "search for the joint's structure with the learned potential PET-OMat (145 atoms): 81 s on 16 vCPUs (AMD EPYC).", "r²SCAN relaxation (145 atoms): 801 s on 60 vCPUs (AMD EPYC).", "r²SCAN energy of the strained crystal, 4 runs (1 atoms): 12 to 48 s each on 16 vCPUs (AMD EPYC, Intel Xeon).", "r²SCAN relaxation, 2 runs (8 atoms): 19 to 31 s each on 16 vCPUs (AMD EPYC, Intel Xeon)."]}